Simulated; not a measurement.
{"formula": "Ca3Al2N4", "space_group": "C2/c", "property": "dielectric response", "method": {"name": "r²SCAN perturbation theory, at 0 K", "program": "dft", "known_error": "In our tests against measurements, in r²SCAN, electronic permittivities of main-group and closed-shell compounds were typically 4% too high (65 crystals), and static ones under 20 were 4% off (85, mostly measured at room temperature)."}, "notes": ["The indices and the reflectance, at normal incidence, hold well below the gap and above the vibrations, and the polarisability is by Clausius and Mossotti's relation. A single permittivity is a mean over directions, and the single index and the reflectance follow from the mean electronic permittivity. The principal indices are listed lowest first, and the birefringence is their spread.", "Tensors have x along a and y in the plane of a and b, and a Born tensor is that of the atom at its site's listed position, with a row for each direction of the field. An element's sites are numbered in the structure's order.", "The listed frequencies are harmonic, at Γ and transverse, with each degenerate set given once. Stability away from Γ wasn't calculated.", "The remaining notes are on the crystal's structure and ground state.", "The gap in r²SCAN is typically 20 to 30% too narrow, by our tests."], "structure": {"cell": {"a": 10.553, "b": 8.231, "c": 5.494, "beta": 92.14}, "sites": [["Ca", "4e", 0, 0.1012, 0.25], ["Ca", "8f", 0.1156, 0.3619, 0.5458], ["Al", "8f", 0.2048, 0.1187, 0.912], ["N", "8f", 0.1221, 0.319, 0.0194], ["N", "8f", 0.1632, 0.0734, 0.5816]], "relaxed_in": "r²SCAN", "starting_structure": "a measured one from the Crystallography Open Database"}, "values": {"static_permittivity": 16.8, "electronic_permittivity": 5.06, "ionic_permittivity": 11.7, "refractive_index": 2.25, "principal_refractive_indices": [2.223, 2.258, 2.264], "birefringence": 0.04, "reflectance_below_the_gap": 0.148, "electronic_polarisability_Å3_per_formula_unit": 16.4, "static_permittivity_tensor": [[15.0, 0, -0.3], [0, 14.8, 0], [-0.3, 0, 20.5]], "electronic_permittivity_tensor": [[5.1, 0, 0.02], [0, 5.12, 0], [0.02, 0, 4.95]], "born_charges_e": [{"site": "Ca1", "mean": 2.28, "tensor": [[2.66, 0, -0.05], [0, 1.96, 0], [0.04, 0, 2.21]]}, {"site": "Ca2", "mean": 2.37, "tensor": [[2.38, 0.19, -0.02], [0.15, 2.5, -0.08], [0.02, -0.06, 2.24]]}, {"site": "Al", "mean": 2.28, "tensor": [[2.05, 0.13, 0.11], [0.2, 2.53, 0.14], [0.01, 0.11, 2.27]]}, {"site": "N1", "mean": -2.87, "tensor": [[-3.15, 0, 0.07], [0, -2.98, -0.1], [0.05, -0.13, -2.47]]}, {"site": "N2", "mean": -2.93, "tensor": [[-2.62, -0.02, -0.14], [0.01, -3.03, -0.28], [-0.1, -0.3, -3.14]]}], "infrared_active_frequencies_cm-1": [135, 145, 163, 184, 201, 239, 244, 257, 286, 313, 325, 349, 387, 388, 453, 495, 496, 511, 559, 575, 615, 640, 688, 737], "permittivity_that_each_adds": [2.43, 0.0, 0.93, 0.14, 0.9, 0.0, 0.94, 1.65, 0.07, 0.76, 0.96, 0.24, 0.0, 0.04, 0.19, 0.36, 0.03, 0.68, 0.27, 0.42, 0.26, 0.0, 0.33, 0.1], "other_optical_frequencies_cm-1": [127, 143, 157, 182, 217, 244, 255, 261, 271, 274, 277, 323, 336, 354, 405, 421, 450, 460, 480, 487, 524, 579, 593, 622, 639, 694, 760], "highest_polar_longitudinal_frequency_cm-1": 791}, "ground_state": {"method": "r²SCAN", "program": "dft", "energy_above_hull_meV_per_atom": 0, "magnetic_order": "none"}, "notes_on_the_results": {"notes": ["Of the 11.7 that the ions add to the mean permittivity, 2.43 comes from the vibration at 135 cm⁻¹ (kinetic energy 79% Ca and 12% N), 1.65 from that at 257 cm⁻¹ (49% Ca, 29% N and 23% Al) and 0.96 from that at 325 cm⁻¹ (47% N, 36% Ca and 16% Al). The polar vibrations' mean frequency, weighted by what each adds and taken over inverse squares, is 211 cm⁻¹.", "The lowest optical vibration's kinetic energy is 97% Ca, and the highest one's 82% N and 18% Al.", "The structure's symmetry forbids piezoelectricity."]}, "run_times": {"this_property": ["r²SCAN DFPT Γ-point phonons, permittivity and Born charges with their ground state (18 atoms, 72 k-points, 288-point k-mesh for the field's response in a reduced basis): 8.0 min on 16 vCPUs (AMD EPYC)."]}}